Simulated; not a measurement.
{"material": "amorphous Mg₀.₇Sc₀.₃O₁.₁₅ on monolayer WSe₂", "family": "amorphous insulators on monolayer channels", "design": {"channel": "WSe2", "host": "Mg", "guest": "Sc", "share": 0.3, "nitrogen": 0}, "what": "one periodic stack of amorphous Mg₀.₇Sc₀.₃O₁.₁₅ and monolayer WSe₂, with two interfaces", "formula": "Mg47Sc20W12H8O81Se24", "method": "A stack is periodic, with one perfect trigonal prismatic sheet of 12 formula units between the two faces of a film of the insulator. The film was melted and quenched alone by the learned potential PET-MAD, with every mass set to 25 u, and four hydrogens on each face, which extra anions balance (two H₂O in an oxide). Restraints kept it within 21 Å, the anions apart, and each hydrogen on an anion near its face. That potential, with D3's dispersion, laid the sheet on the film and set the stack's height. Then r²SCAN+rVV10 relaxed its atoms for up to about eight steps at Γ, and r²SCAN at one other k-point lined up the sheet and the film's middle by the potentials at their atoms. The insulator's edges are medians over 6 cells of the glass alone, which PET-MAD quenched and r²SCAN relaxed. They are from PBE0 with 1/ε∞ of exact exchange, in one snapshot of PET-MAD's zero-point and 300 K vibrations. The sheet is cut from the 2H crystal, as r²SCAN+rVV10 relaxes that. Its edges are the free sheet's in HSE06, each moved as spin–orbit coupling moves r²SCAN's. The code is our DFT code, but for the crystal, the spin–orbit shifts and the glass's ε∞, which are VASP's.", "check_against_measurements": {"summary": "This method failed its check, against 20 barriers for holes by photoemission on MoS₂ and WS₂ of one or more layers. A change of insulator was 1.31 eV off (root mean square), where 0.5 was allowed and predicting no change gives 1.28. The values were 1.0 eV off, and the worst, one each of TiO₂ and ZnO, 2.5 eV. Three changes of channel on silica were 0.95 eV off, against 0.57. Six conduction edges by internal photoemission were from 0.4 eV too low to 1.4 eV too high. These figures are from before hydrogen was tethered to the anions in the melt. The channel's gap, which the barrier for electrons subtracts, is unchecked, as are the density, the permittivity and the bonds.", "properties": {}}, "caveats": ["The barriers rest on the dipoles of the film's faces, which the potential and the assumed amount of hydrogen set, and the standard errors leave that out. The potential feels no long-range field, and nothing keeps a film unpolarised. So a stack's barriers are for the film's middle, between faces whose own can differ by 2 eV. An insulator that is grown on a sheet may meet it quite differently, and its screening of the sheet's gap isn't included.", "A stack has a gap if r²SCAN gives it over 0.3 eV at its one k-point. The others are averaged in, and the mean is unsound if they are the majority.", "By our own rule, a cell is partly crystallised if its cations' strongest Bragg peak is over half a perfect crystal's. Glassy ones have 0.15 to 0.4 of it, and some lie between.", "The hybrid's gaps of these glasses can miss those of real films by about 2 eV either way. Silica's is 9.9 eV against a measured 8.9 (Afanas'ev and Stesmans, 2000).", "The quick quench leaves defects in some films, such as molecules of water, or silicon with under four anions."], "this_stack": {"electron_barrier_ev": 2.225, "hole_barrier_ev": 1.822, "r2scan_gap_at_one_k_point_ev": 2.253}, "mean_of_all_stacks": {"electron_barrier_ev": 2.326, "hole_barrier_ev": 1.719, "percent_with_a_gap": 100.0}, "partly_crystallised": false, "strongest_bragg_peak_of_the_cations": 0.29, "closest_pair_across_without_hydrogen": {"atoms": "Se–O", "angstrom": 2.99}, "hydrogens_on_no_anion": 0, "oxygens_with_two_or_more_hydrogens": 0, "quench_ps": 13.8, "structure_from_learned_potential": {"lattice_angstrom": [[11.424, 0.0, 0.0], [-5.712, 9.894, 0.0], [0.0, 0.0, 25.928]], "sites_fractional": [["W", 0.1957, 0.6865, 0.0629], ["Se", 0.8576, 0.3518, 0.9984], ["Se", 0.8589, 0.3521, 0.1271], ["W", 0.36, 0.0194, 0.0625], ["Se", 0.0276, 0.6858, 0.0004], ["Se", 0.0254, 0.6842, 0.1255], ["W", 0.1931, 0.1878, 0.0626], ["Se", 0.8581, 0.8516, 0.9988], ["Se", 0.8582, 0.8525, 0.1263], ["W", 0.359, 0.5198, 0.0632], ["Se", 0.0251, 0.1859, 0.9988], ["Se", 0.0247, 0.1878, 0.1256], ["W", 0.5249, 0.8527, 0.0629], ["Se", 0.1936, 0.5197, 0.9983], ["Se", 0.1922, 0.5195, 0.1271], ["W", 0.5246, 0.3515, 0.0639], ["Se", 0.1926, 0.0201, 0.9985], ["Se", 0.1938, 0.0219, 0.1255], ["W", 0.691, 0.6852, 0.0631], ["Se", 0.3601, 0.3536, 0.9988], ["Se", 0.3578, 0.3528, 0.128], ["W", 0.8575, 0.019, 0.0625], ["Se", 0.5255, 0.6858, 0.9989], ["Se", 0.5253, 0.6867, 0.1273], ["W", 0.6914, 0.1855, 0.063], ["Se", 0.3599, 0.8529, 0.9982], ["Se", 0.3592, 0.8534, 0.1274], ["W", 0.857, 0.517, 0.0629], ["Se", 0.5257, 0.1866, 0.9988], ["Se", 0.5254, 0.1846, 0.1276], ["W", 0.0259, 0.8539, 0.0626], ["Se", 0.6897, 0.5174, 0.9996], ["Se", 0.6923, 0.5192, 0.1275], ["W", 0.026, 0.3546, 0.0623], ["Se", 0.6915, 0.019, 0.9986], ["Se", 0.6919, 0.0192, 0.127], ["Sc", 0.4148, 0.0691, 0.3718], ["O", 0.4434, 0.741, 0.4577], ["Mg", 0.8676, 0.0984, 0.4577], ["O", 0.2745, 0.0597, 0.609], ["Mg", 0.4052, 0.1874, 0.4754], ["Mg", 0.8872, 0.8792, 0.7698], ["Mg", 0.6461, 0.0529, 0.6014], ["O", 0.5355, 0.9807, 0.3405], ["O", 0.1969, 0.4912, 0.6764], ["Mg", 0.0064, 0.3657, 0.7159], ["O", 0.2783, 0.4532, 0.4774], ["Mg", 0.7161, 0.5319, 0.5076], ["O", 0.7972, 0.2352, 0.5944], ["O", 0.2232, 0.2243, 0.2887], ["Sc", 0.6948, 0.8797, 0.668], ["Sc", 0.0557, 0.175, 0.8346], ["Mg", 0.2916, 0.1575, 0.7541], ["O", 0.726, 0.2633, 0.2638], ["Sc", 0.0748, 0.5502, 0.3619], ["O", 0.7005, 0.6303, 0.4419], ["O", 0.6059, 0.0043, 0.6781], ["O", 0.4446, 0.7081, 0.3553], ["Sc", 0.8314, 0.721, 0.3859], ["O", 0.7975, 0.4239, 0.8137], ["O", 0.7531, 0.7419, 0.6374], ["O", 0.5926, 0.5993, 0.537], ["Sc", 0.0502, 0.7265, 0.2855], ["O", 0.1598, 0.3187, 0.5852], ["O", 0.4279, 0.4584, 0.38], ["O", 0.4198, 0.5368, 0.2694], ["O", 0.0835, 0.3889, 0.2428], ["O", 0.034, 0.1399, 0.395], ["Mg", 0.2625, 0.363, 0.6532], ["O", 0.1876, 0.6619, 0.2994], ["O", 0.4555, 0.4438, 0.6311], ["O", 0.5559, 0.4899, 0.8573], ["O", 0.5045, 0.7314, 0.6569], ["Mg", 0.5878, 0.4491, 0.4058], ["Mg", 0.1901, 0.6732, 0.7988], ["O", 0.2127, 0.7143, 0.6158], ["Sc", 0.5456, 0.6161, 0.3278], ["O", 0.6094, 0.3516, 0.4648], ["Mg", 0.1799, 0.507, 0.6001], ["Sc", 0.1615, 0.0243, 0.2744], ["O", 0.7968, 0.2983, 0.7183], ["Mg", 0.0433, 0.7972, 0.4948], ["O", 0.8591, 0.7047, 0.7975], ["O", 0.3125, 0.7455, 0.7377], ["Mg", 0.8871, 0.5728, 0.7526], ["Mg", 0.3793, 0.6212, 0.7119], ["O", 0.808, 0.9635, 0.7305], ["O", 0.9534, 0.2075, 0.6729], ["O", 0.1754, 0.4249, 0.3546], ["O", 0.7424, 0.5093, 0.6965], ["O", 0.9092, 0.3826, 0.3436], ["O", 0.9676, 0.2652, 0.8764], ["O", 0.0722, 0.4827, 0.5372], ["Sc", 0.19, 0.1377, 0.5594], ["O", 0.0291, 0.0422, 0.6127], ["O", 0.0679, 0.9849, 0.7362], ["Mg", 0.2394, 0.5152, 0.2822], ["Mg", 0.0268, 0.1317, 0.7207], ["O", 0.0112, 0.8982, 0.321], ["Sc", 0.6165, 0.8907, 0.396], ["O", 0.0265, 0.1383, 0.5057], ["O", 0.763, 0.1152, 0.3974], ["O", 0.4546, 0.9665, 0.5883], ["O", 0.9993, 0.8629, 0.4315], ["O", 0.6095, 0.2503, 0.3638], ["Mg", 0.2693, 0.626, 0.5032], ["Mg", 0.9183, 0.3818, 0.2617], ["Sc", 0.0004, 0.8165, 0.8514], ["Mg", 0.9082, 0.9937, 0.3414], ["O", 0.1204, 0.8582, 0.2259], ["O", 0.3243, 0.0093, 0.7165], ["O", 0.6055, 0.0845, 0.7786], ["O", 0.1497, 0.8161, 0.8152], ["Sc", 0.1322, 0.6422, 0.6841], ["O", 0.2019, 0.0154, 0.5062], ["Sc", 0.9444, 0.1633, 0.6026], ["O", 0.7218, 0.9123, 0.461], ["Mg", 0.1045, 0.0619, 0.4482], ["Mg", 0.5222, 0.3408, 0.5894], ["O", 0.0182, 0.7307, 0.6986], ["O", 0.2763, 0.9666, 0.312], ["Mg", 0.246, 0.2744, 0.3664], ["Mg", 0.4246, 0.0702, 0.6491], ["Sc", 0.7582, 0.352, 0.6487], ["Mg", 0.8784, 0.8763, 0.586], ["O", 0.1393, 0.5403, 0.8506], ["Mg", 0.1075, 0.3346, 0.511], ["Mg", 0.2734, 0.9254, 0.5624], ["Mg", 0.3931, 0.4649, 0.5354], ["O", 0.8739, 0.6605, 0.8982], ["O", 0.894, 0.5499, 0.2558], ["O", 0.9777, 0.7725, 0.5757], ["O", 0.9572, 0.522, 0.6326], ["O", 0.3817, 0.2845, 0.5356], ["Sc", 0.3255, 0.5533, 0.4092], ["O", 0.4918, 0.2998, 0.763], ["Mg", 0.9651, 0.3929, 0.8218], ["Mg", 0.4034, 0.7778, 0.6064], ["O", 0.2143, 0.7757, 0.5122], ["Mg", 0.4187, 0.4046, 0.8032], ["Mg", 0.3549, 0.8186, 0.3319], ["Sc", 0.6784, 0.2291, 0.4356], ["Mg", 0.3672, 0.8723, 0.4613], ["O", 0.2907, 0.8685, 0.396], ["O", 0.1555, 0.5745, 0.4308], ["O", 0.989, 0.2423, 0.7756], ["O", 0.689, 0.5513, 0.3413], ["Mg", 0.1487, 0.873, 0.7452], ["O", 0.4508, 0.513, 0.7404], ["Mg", 0.458, 0.9458, 0.7365], ["O", 0.9714, 0.972, 0.8383], ["Mg", 0.6148, 0.7258, 0.482], ["O", 0.5524, 0.2624, 0.6535], ["Sc", 0.8715, 0.6527, 0.6411], ["Mg", 0.7604, 0.1101, 0.7318], ["Sc", 0.7119, 0.1504, 0.3221], ["O", 0.0294, 0.0487, 0.2249], ["O", 0.8899, 0.135, 0.3037], ["Sc", 0.5359, 0.4228, 0.6995], ["Mg", 0.9794, 0.261, 0.363], ["O", 0.7302, 0.8213, 0.3559], ["O", 0.8605, 0.297, 0.477], ["Mg", 0.0558, 0.6449, 0.5655], ["O", 0.0397, 0.5315, 0.7546], ["Mg", 0.6925, 0.3973, 0.3041], ["Mg", 0.7453, 0.548, 0.8455], ["O", 0.9943, 0.6763, 0.3598], ["O", 0.9153, 0.5854, 0.5018], ["Mg", 0.8456, 0.3818, 0.5457], ["O", 0.7209, 0.4402, 0.5784], ["O", 0.3623, 0.6117, 0.5675], ["O", 0.4911, 0.073, 0.4518], ["Mg", 0.9928, 0.493, 0.4689], ["O", 0.2962, 0.1478, 0.4064], ["Mg", 0.3843, 0.3608, 0.252], ["O", 0.2428, 0.2418, 0.8141], ["O", 0.5394, 0.3432, 0.2535], ["O", 0.2243, 0.2161, 0.6957], ["Mg", 0.0458, 0.2102, 0.2561], ["Sc", 0.6525, 0.27, 0.7718], ["Mg", 0.5585, 0.6325, 0.6081], ["Mg", 0.1526, 0.0332, 0.6646], ["O", 0.7648, 0.9711, 0.5971], ["Mg", 0.1289, 0.8758, 0.3784], ["H", 0.9511, 0.9782, 0.209], ["H", 0.0726, 0.8451, 0.194], ["H", 0.8572, 0.5527, 0.2227], ["H", 0.5594, 0.2798, 0.2367], ["H", 0.8944, 0.6301, 0.9296], ["H", 0.1642, 0.5342, 0.8856], ["H", 0.9518, 0.2684, 0.9125], ["H", 0.5287, 0.4869, 0.8925]]}, "structure_after_r2scan": {"lattice_angstrom": [[11.424, 0.0, 0.0], [-5.712, 9.894, 0.0], [0.0, 0.0, 25.928]], "sites_fractional": [["W", 0.2356, 0.701, 0.0619], ["Se", 0.8993, 0.3678, 0.9971], ["Se", 0.9013, 0.3683, 0.126], ["W", 0.4008, 0.0348, 0.062], ["Se", 0.0696, 0.7016, 0.998], ["Se", 0.0677, 0.6998, 0.1255], ["W", 0.2337, 0.2013, 0.0614], ["Se", 0.9004, 0.8671, 0.9972], ["Se", 0.8988, 0.8668, 0.1248], ["W", 0.4002, 0.535, 0.062], ["Se", 0.0678, 0.2014, 0.9969], ["Se", 0.0676, 0.2039, 0.1251], ["W", 0.5681, 0.8684, 0.0619], ["Se", 0.2352, 0.5354, 0.9968], ["Se", 0.2334, 0.534, 0.1266], ["W", 0.5667, 0.3666, 0.063], ["Se", 0.2344, 0.0346, 0.9971], ["Se", 0.2344, 0.0359, 0.126], ["W", 0.7325, 0.6994, 0.0615], ["Se", 0.4017, 0.3684, 0.9979], ["Se", 0.3987, 0.3674, 0.1268], ["W", 0.9008, 0.0353, 0.0614], ["Se", 0.5668, 0.7012, 0.9973], ["Se", 0.5672, 0.7012, 0.1264], ["W", 0.7336, 0.2009, 0.062], ["Se", 0.4016, 0.8685, 0.9975], ["Se", 0.4012, 0.868, 0.1266], ["W", 0.8999, 0.5343, 0.0615], ["Se", 0.5671, 0.2015, 0.9978], ["Se", 0.5674, 0.1999, 0.1271], ["W", 0.0681, 0.8681, 0.0617], ["Se", 0.7306, 0.5314, 0.998], ["Se", 0.7343, 0.5346, 0.1267], ["W", 0.0681, 0.3696, 0.0611], ["Se", 0.7338, 0.0349, 0.9972], ["Se", 0.735, 0.0351, 0.1265], ["Sc", 0.4033, 0.0669, 0.3697], ["O", 0.4318, 0.7394, 0.4571], ["Mg", 0.8565, 0.102, 0.458], ["O", 0.277, 0.0668, 0.6081], ["Mg", 0.3924, 0.187, 0.4728], ["Mg", 0.8771, 0.8705, 0.7722], ["Mg", 0.6384, 0.045, 0.6017], ["O", 0.5216, 0.9817, 0.337], ["O", 0.1856, 0.481, 0.6777], ["Mg", 0.9965, 0.3545, 0.7174], ["O", 0.2664, 0.4498, 0.4761], ["Mg", 0.705, 0.527, 0.5077], ["O", 0.7898, 0.2284, 0.5946], ["O", 0.2118, 0.2264, 0.2888], ["Sc", 0.683, 0.8692, 0.6692], ["Sc", 0.0493, 0.1646, 0.8355], ["Mg", 0.2826, 0.1513, 0.7561], ["O", 0.7194, 0.2681, 0.2616], ["Sc", 0.0642, 0.5551, 0.3612], ["O", 0.6936, 0.6327, 0.4404], ["O", 0.5936, 0.9956, 0.6778], ["O", 0.4336, 0.7097, 0.3554], ["Sc", 0.8239, 0.7259, 0.3834], ["O", 0.7876, 0.4118, 0.8153], ["O", 0.7435, 0.7342, 0.639], ["O", 0.5862, 0.5993, 0.5362], ["Sc", 0.0591, 0.7365, 0.2828], ["O", 0.1482, 0.3121, 0.5864], ["O", 0.417, 0.4594, 0.3787], ["O", 0.4119, 0.5394, 0.2689], ["O", 0.0752, 0.3929, 0.2405], ["O", 0.0177, 0.1439, 0.3984], ["Mg", 0.2533, 0.3554, 0.6539], ["O", 0.1822, 0.6606, 0.298], ["O", 0.4465, 0.4359, 0.6322], ["O", 0.5547, 0.4825, 0.86], ["O", 0.4928, 0.7214, 0.6576], ["Mg", 0.5792, 0.4541, 0.4045], ["Mg", 0.1794, 0.6646, 0.8009], ["O", 0.2029, 0.701, 0.6179], ["Sc", 0.5369, 0.6207, 0.3277], ["O", 0.5965, 0.3505, 0.4619], ["Mg", 0.1725, 0.5022, 0.6007], ["Sc", 0.139, 0.0242, 0.275], ["O", 0.7882, 0.2915, 0.7188], ["Mg", 0.0315, 0.7926, 0.4954], ["O", 0.8522, 0.6953, 0.8], ["O", 0.3021, 0.7352, 0.7396], ["Mg", 0.877, 0.5615, 0.7541], ["Mg", 0.3703, 0.6118, 0.7135], ["O", 0.7934, 0.9501, 0.7324], ["O", 0.9368, 0.1939, 0.6747], ["O", 0.1625, 0.4252, 0.3538], ["O", 0.7328, 0.5014, 0.6976], ["O", 0.8962, 0.3876, 0.3437], ["O", 0.9678, 0.2601, 0.8778], ["O", 0.0647, 0.4801, 0.5372], ["Sc", 0.1803, 0.1364, 0.5595], ["O", 0.0243, 0.0379, 0.6141], ["O", 0.0584, 0.9773, 0.7376], ["Mg", 0.2301, 0.5146, 0.2816], ["Mg", 0.0166, 0.1214, 0.7205], ["O", 0.9968, 0.9143, 0.3247], ["Sc", 0.6019, 0.8913, 0.3959], ["O", 0.0141, 0.1341, 0.5077], ["O", 0.7487, 0.1148, 0.3955], ["O", 0.4465, 0.9601, 0.5873], ["O", 0.9881, 0.8595, 0.4321], ["O", 0.5978, 0.2482, 0.3613], ["Mg", 0.2609, 0.6243, 0.5039], ["Mg", 0.9115, 0.3883, 0.2606], ["Sc", 0.9963, 0.8073, 0.8525], ["Mg", 0.8908, 0.0007, 0.3448], ["O", 0.0881, 0.862, 0.2229], ["O", 0.313, 0.0003, 0.7153], ["O", 0.5953, 0.0749, 0.7789], ["O", 0.1448, 0.812, 0.8155], ["Sc", 0.1233, 0.632, 0.6861], ["O", 0.1921, 0.0146, 0.5055], ["Sc", 0.9347, 0.1566, 0.6034], ["O", 0.7101, 0.9145, 0.4596], ["Mg", 0.0882, 0.0577, 0.4489], ["Mg", 0.5045, 0.3254, 0.5908], ["O", 0.0087, 0.7193, 0.7013], ["O", 0.2463, 0.9476, 0.3079], ["Mg", 0.231, 0.2745, 0.3671], ["Mg", 0.4206, 0.0627, 0.6497], ["Sc", 0.7488, 0.3456, 0.649], ["Mg", 0.8717, 0.8708, 0.589], ["O", 0.1121, 0.5415, 0.8578], ["Mg", 0.0986, 0.3313, 0.5119], ["Mg", 0.2703, 0.9314, 0.56], ["Mg", 0.3884, 0.4652, 0.5322], ["O", 0.8905, 0.6424, 0.9003], ["O", 0.8955, 0.558, 0.254], ["O", 0.971, 0.7686, 0.5783], ["O", 0.9438, 0.5159, 0.6328], ["O", 0.3711, 0.2834, 0.534], ["Sc", 0.3137, 0.5539, 0.4085], ["O", 0.4829, 0.2913, 0.7642], ["Mg", 0.9543, 0.3834, 0.8233], ["Mg", 0.3938, 0.7713, 0.6068], ["O", 0.2052, 0.7743, 0.513], ["Mg", 0.4156, 0.3973, 0.8055], ["Mg", 0.3452, 0.8163, 0.3303], ["Sc", 0.6666, 0.2293, 0.4334], ["Mg", 0.3527, 0.8683, 0.4597], ["O", 0.2804, 0.8684, 0.3939], ["O", 0.1441, 0.5768, 0.43], ["O", 0.9838, 0.2328, 0.7768], ["O", 0.6798, 0.5545, 0.3398], ["Mg", 0.1394, 0.8658, 0.7457], ["O", 0.4441, 0.5065, 0.7429], ["Mg", 0.4469, 0.9361, 0.7373], ["O", 0.9648, 0.9618, 0.841], ["Mg", 0.6105, 0.7275, 0.4812], ["O", 0.5441, 0.2554, 0.656], ["Sc", 0.8645, 0.6481, 0.6441], ["Mg", 0.7498, 0.1009, 0.731], ["Sc", 0.6999, 0.1519, 0.3199], ["O", 0.0086, 0.0521, 0.2243], ["O", 0.8808, 0.1421, 0.3041], ["Sc", 0.5267, 0.4153, 0.7006], ["Mg", 0.9652, 0.2658, 0.3647], ["O", 0.7159, 0.823, 0.3559], ["O", 0.8485, 0.2941, 0.476], ["Mg", 0.0477, 0.6417, 0.5673], ["O", 0.0303, 0.52, 0.7568], ["Mg", 0.6874, 0.4026, 0.3034], ["Mg", 0.744, 0.5388, 0.8489], ["O", 0.9893, 0.6852, 0.3551], ["O", 0.9046, 0.5822, 0.5027], ["Mg", 0.8322, 0.3745, 0.5458], ["O", 0.7024, 0.4244, 0.5771], ["O", 0.3543, 0.606, 0.5671], ["O", 0.4783, 0.0711, 0.4485], ["Mg", 0.9838, 0.4911, 0.47], ["O", 0.2792, 0.1405, 0.4033], ["Mg", 0.3797, 0.3625, 0.2564], ["O", 0.2384, 0.2349, 0.8173], ["O", 0.533, 0.3445, 0.2526], ["O", 0.217, 0.2106, 0.6973], ["Mg", 0.0371, 0.2165, 0.2574], ["Sc", 0.6425, 0.2606, 0.7719], ["Mg", 0.5492, 0.6245, 0.6082], ["Mg", 0.1535, 0.0315, 0.6651], ["O", 0.7572, 0.9636, 0.5986], ["Mg", 0.1189, 0.8816, 0.3774], ["H", 0.9167, 0.9824, 0.2188], ["H", 0.0208, 0.8576, 0.1993], ["H", 0.8567, 0.5613, 0.2213], ["H", 0.5561, 0.2814, 0.2373], ["H", 0.9381, 0.5954, 0.9093], ["H", 0.148, 0.5226, 0.888], ["H", 0.9517, 0.2631, 0.9139], ["H", 0.5242, 0.4779, 0.8948]]}, "definitions": "The barrier for holes is the channel's valence edge less the insulator's, and that for electrons is the insulator's conduction edge less the channel's. By our own rule, the glass's valence edge passes over one filled level for every 20 anions, which in oxides usually puts it 0.2 to 0.7 eV under the highest, and with nitrogen can put it further. Its conduction edge passes over up to as many empty levels that are spread over fewer than ten atoms.", "run_times": ["r²SCAN and HSE06 on the channel in our DFT code, 2 runs (3 to 12 atoms): 24 to 45 s each on 16 vCPUs (AMD EPYC, Intel Xeon).", "melt, quench and vibrations of the glass with PET-MAD, 6 runs (129 atoms): 1,053 to 1,224 s each on 4 vCPUs (Intel Xeon).", "r²SCAN relaxation of the glass in our DFT code, 6 runs (129 atoms): 95 to 346 s each on 16 vCPUs (AMD EPYC, Intel Xeon).", "levels of the glass in our DFT code, once with HSE06 and twice with dielectric-dependent PBE0, 6 runs (129 atoms): 349 to 527 s each on 16 vCPUs (AMD EPYC).", "melt and quench of the film with PET-MAD, 16 runs (156 atoms): 1,357 to 3,594 s each on 4 vCPUs (AMD EPYC, Intel Xeon).", "relaxation of the sheet on the film with PET-MAD and D3, 16 runs (192 atoms): 542 to 952 s each on 4 vCPUs (AMD EPYC).", "r²SCAN+rVV10 relaxation of the stack in our DFT code, 16 runs (192 atoms): 79 to 324 s each on 16 vCPUs (AMD EPYC, Intel Xeon)."]}